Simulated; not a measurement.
{"formula": "AgAlGe2O6", "space_group": "C2/c", "property": "band gap under pressure", "method": {"name": "r²SCAN, from cells of slightly less and more volume with the shape and atoms relaxed, at 0 K", "program": "dft", "known_error": "In our tests of r²SCAN on nine mostly stiff crystals without moments, the gap's dE/d ln V was on average 1.0 eV from the measured one and its dE/dP 7 meV per GPa, though a soft crystal's error per GPa can be many times that."}, "notes": ["The remaining notes are on the crystal's structure and ground state.", "r²SCAN puts Cu's and Ag's filled d levels too high, so such a compound's gap is typically 0.8 to 1.5 eV too narrow, and can close."], "caution": "Some of these results are doubtful; see the notes after them.", "values": {"gap_slope_with_pressure_meV_per_GPa": -44.6, "gap_slope_with_log_volume_eV": 2.11, "least_direct_gap_slope_with_log_volume_eV": null, "hydrostatic_bulk_modulus_GPa": 47.3}, "structure": {"cell": {"a": 9.997, "b": 10.932, "c": 5.432, "beta": 112.04}, "sites": [["Ag", "4e", 0, 0.0978, 0.25], ["Al", "4e", 0, 0.7855, 0.25], ["Ge", "8f", 0.1907, 0.417, 0.1875], ["O", "8f", 0.0928, 0.2894, 0.045], ["O", "8f", 0.1233, 0.1125, 0.6932], ["O", "8f", 0.1537, 0.4577, 0.4688]], "relaxed_in": "r²SCAN", "starting_structure": "a calculated one from the Alexandria database"}, "ground_state": {"method": "r²SCAN", "program": "dft", "energy_above_hull_meV_per_atom": 75, "band_gap_eV": 1.97, "magnetic_order": "none"}, "notes_on_the_results": {"notes": ["With 2% less and more volume (steps of 0.02 in ln V), and the shape and atoms relaxed, the pressure changes by +1.06 and −0.83 GPa, which is a bulk modulus of 47.3 GPa. Each 1% of volume changes a by 0.60%, b by 0.41% and c by 0.19%, and the angles too.", "The r²SCAN gap changes by −39 meV when squeezed and by +46 meV when stretched, so dE/d ln V is 2.11 eV and dE/dP is −44.6 meV per GPa.", "The least direct gap changes by −63 meV when squeezed and by +44 meV when stretched. Those make no single slope. The squeezed side alone gives a dE/d ln V of 3.15 eV and the stretched side 2.20, and neither counts as a result."]}, "run_times": {"this_property": ["r²SCAN relaxation in a fixed cell, 9 runs (20 atoms, 168 k-points): from 16 s (3 steps) to 32 s (6 steps) on 16 vCPUs (AMD EPYC), summing to 3.5 min.", "r²SCAN single point with band energies, 3 runs (20 atoms, 36 k-points, bands at 60 k-points): 7 to 9 s each on 16 vCPUs (AMD EPYC), summing to 25 s.", "Together these used 62 vCPU-minutes."]}}